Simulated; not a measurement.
{"formula": "BaSr3Sb2O", "space_group": "I4mm", "property": "spin–orbit splittings at the band edges", "method": {"name": "r²SCAN with spin–orbit coupling", "program": "dft", "known_error": "In our tests on 11 semiconductors with no atom heavier than tellurium, r²SCAN's split-off energies were typically 5% under the measured ones (in Carrier and Wei, arXiv:cond-mat/0403409), while its gaps are usually too narrow, and its spin splittings have had only one test against measurement (Sakano et al., arXiv:1205.3005)."}, "notes": ["The bands, and so the gap, were made self-consistent with spin–orbit coupling, with no atom moved.", "Coordinates of k are in the reciprocal axes of the conventional cell.", "The remaining notes are on the crystal's structure and ground state.", "Without spin–orbit coupling, a narrow gap in r²SCAN+rVV10 of a compound of Sb, Te, Hg or Tl can be too wide as well as too narrow.", "With spin–orbit coupling a gap in r²SCAN+rVV10 is usually too narrow, so it needn't be nearer the real one than the gap without."], "values": {"r²SCAN_gap_without_the_coupling_eV": 1.12, "r²SCAN_gap_with_the_coupling_eV": 0.93, "valence_top_at": "zone-boundary point k = (0, 0, 1)", "conduction_bottom_at": "zone-boundary point k = (0, 0, 1)", "valence_spin_splitting_meV": 0, "valence_spin_splitting_coefficient_α_eV_Å": "under 0.05", "conduction_spin_splitting_meV": 0, "conduction_spin_splitting_coefficient_α_eV_Å": "under 0.05"}, "structure": {"cell": {"a": 5, "c": 17.686}, "sites": [["Ba", "2a", 0, 0, 0], ["Sr", "2a", 0, 0, 0.3366], ["Sr", "4b", 0, 0.5, 0.1767], ["Sb", "2a", 0, 0, 0.5397], ["Sb", "2a", 0, 0, 0.8085], ["O", "2a", 0, 0, 0.1905]], "relaxed_in": "r²SCAN+rVV10", "starting_structure": "a calculated one, made by putting other elements into a structure from the Materials Project or the Crystallography Open Database and relaxing it with the learned potential PET-OMat"}, "ground_state": {"method": "r²SCAN+rVV10", "program": "dft", "energy_above_hull_meV_per_atom": 0, "magnetic_order": "none"}, "notes_on_the_results": {"notes": ["Without the coupling, neither edge is a threefold level that lies clear of the other bands, so no split-off energy is given.", "Spins at the valence edge: the band's two branches lie within 1 meV of each other. Near the zone-boundary point k = (0, 0, 1) they have no splitting that is linear in k, or one with a coefficient under 0.05 eV Å.", "Spins at the conduction edge: the band's two branches lie within 1 meV of each other. Near the zone-boundary point k = (0, 0, 1) they have no splitting that is linear in k, or one with a coefficient under 0.05 eV Å."]}, "run_times": {"this_property": ["r²SCAN single point, 2 runs (7 atoms): 10 s (243 k-points) and 11 s (75 k-points) on 4 vCPUs (AMD EPYC).", "r²SCAN single point with band energies, 6 runs (7 atoms, 75 k-points): from 8 s (bands at 6 k-points) to 19 s (bands at 50 k-points) on 4 vCPUs (AMD EPYC), summing to 70 s.", "r²SCAN+SOC single point with band energies (7 atoms, 75 k-points, with a search for the band edges over many further k-points): 26 s on 16 vCPUs (AMD EPYC).", "Together these used 13 vCPU-minutes."]}}